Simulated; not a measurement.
{"formula": "Ni5Pt2", "space_group": "C2/m", "property": "surface energy and work function", "of": {"face": "(1 0 0)", "termination": "half a plane of Ni, with Ni at 0.57 Å and Ni at 1.09 Å beneath it as cut"}, "method": {"name": "r²SCAN on a slab", "program": "dft", "known_error": "In our r²SCAN tests on four faces of Fe and Ni, work functions were 0.25 to 1.0 eV too low, and Fe's mean surface energy matched measurement; other magnets' are untested."}, "notes": ["The slab was started in the crystal's magnetic order, and no other was tried at the face.", "The surface stress is rough: in our test on one face of a metal, it went from 0.8 to 1.9 N/m with the mesh and the thickness.", "The moments are sizes, for each element's outermost atoms, however deep those lie. Each is within a sphere whose radius is about 0.4 of its atom's shortest bond, so a change in that bond at the face changes the value by that alone.", "The cut leaves half of one plane on each side, and a face that ends in a whole plane can have very different values.", "The cut breaks 42.5 Ni–Ni (2.44 to 2.64 Å) and 23.6 Ni–Pt (2.54 to 2.62 Å) bonds per nm², for the two new faces together.", "The slab is bare and stoichiometric. A learned potential (PET-OMat) chose its cut and starting positions, from which r²SCAN relaxed it. A reconstruction may have been missed, and no other thickness was tried.", "The values leave out spin–orbit coupling.", "The remaining notes are on the crystal's structure and ground state.", "r²SCAN can give a metal moments that are too large, or that the real one lacks, and can choose the wrong order."], "structure": {"cell": {"a": 8.062, "b": 3.677, "c": 5.762, "beta": 98.7}, "sites": [["Ni", "2a", 0, 0, 0], ["Ni", "4i", 0.1366, 0, 0.4285], ["Ni", "4i", 0.4279, 0, 0.298], ["Pt", "4i", 0.2893, 0, 0.8452]], "relaxed_in": "r²SCAN", "starting_structure": "a calculated one from the Alexandria database", "slab": {"atoms": 42, "thickness_A": 12.0, "surface_cell": {"a": 6.83, "b": 6.83, "gamma": 65.1}}}, "values": {"surface_energy_J_per_m2": 2.41, "work_function_eV": 4.52, "tensile_surface_stress_averaged_over_directions_N_per_m": 1.4, "outer_atoms_move_out_from_slab_middle_A": {"Ni": -0.18}, "moment_within_spheres_of_topmost_atoms_μB": {"Ni": 1.01, "Pt": 0.34}, "their_moment_within_spheres_in_the_crystal_μB": {"Ni": 0.82, "Pt": 0.36}}, "ground_state": {"method": "r²SCAN", "program": "dft", "energy_above_hull_meV_per_atom": 17, "magnetic_order": "ferromagnetic"}, "notes_on_the_results": {"notes": ["Another cut of this face gives 2.43 J/m², as the mean of its two sides."]}, "run_times": {"this_property": ["The learned potential PET-OMat, first guess at the structure, which DFT may not use (7 atoms): 8 s on 4 vCPUs (Intel Xeon).", "The learned potential PET-OMat, screening and relaxations of candidate slabs, 4 runs (at most 96 atoms): from 24 s (1 face) to 2.0 min (17 faces) on 16 vCPUs, summing to 3.5 min.", "r²SCAN relaxation in a fixed cell, 5 runs (spin-polarised, cell with vacuum): from 42 s (14 atoms, 100 k-points, 5 steps) to 3.6 min (42 atoms, 36 k-points, 4 steps) on 16 vCPUs (AMD EPYC), summing to 11 min.", "r²SCAN single point, 10 runs (spin-polarised): from 53 s (14 atoms, 225 k-points, cell with vacuum) to 5.2 min (42 atoms, 64 k-points, cell with vacuum) on 16 vCPUs (AMD EPYC), summing to 22 min.", "Together these used 9.7 vCPU-hours.", "These runs were for 5 cuts of its faces together."]}}